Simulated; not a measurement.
{"formula": "MnRhTiSe4", "space_group": "Cm", "property": "phonon spectrum", "method": {"name": "harmonic phonons by finite displacements in r²SCAN", "program": "The DFT code for the forces and phonopy 4.13 for the dynamical matrices, with our own scripts for the force constants, their interpolation and the sums", "known_error": "In our tests on crystals that r²SCAN makes magnetic metals, the highest optical frequency at Γ, without any longitudinal shift, was typically 4% from the measured one and at worst 19% (12 crystals), but it gave a stable ferromagnet (hcp Co) a large imaginary mode in two programs. Those tests had phonopy's usual interpolation, and not this one, which hasn't been tested against measurement. It's least sure for the softest sound waves, which it can make too stiff or too soft, and so for the displacements, above all in layers, chains or molecules."}, "notes": ["The force constants are from frozen waves at 6 distinct wavevectors, on a superlattice that is at least 7 Å across.", "The electrons are smeared by 0.15 eV, which weakens any anomaly that comes from the Fermi surface.", "On a superlattice under 10 Å across the displacements may be off by 5% or more, since it has few of the long waves on which they rest.", "The sums over the modes are given whether or not the crystal survives to each temperature, and leave out anharmonicity, thermal expansion, the electrons' part and the spins' part.", "The forces are those of its calculated ferrimagnetic order at 0 K.", "The k-points can move a metal's low modes far: in our tests a denser mesh raised one by half in one metal, and made a large imaginary one real in another.", "An instability that the Fermi surface causes between the calculated wavevectors could be missed, as could a weak one to a uniform strain.", "The Debye temperature is that of a Debye spectrum with the same mean frequency, and can lie far from the usual one, which rests on the sound waves.", "Wavevectors q are in the reciprocal axes of the conventional cell.", "The remaining notes are on the crystal's structure and ground state.", "Without a U, r²SCAN can turn an insulating sulfide or selenide with moments into a metal, as r²SCAN did GaV₄S₈ in our tests, though most such metals had no gap in HSE06 either.", "r²SCAN can give a metal moments that are too large, or that the real one lacks, and can choose the wrong order."], "structure": {"cell": {"a": 13.627, "b": 3.622, "c": 6.224, "beta": 115.57}, "sites": [["Mn", "2a", 0, 0, 0], ["Rh", "2a", 0.2539, 0, 0.2916], ["Ti", "2a", 0.7456, 0, 0.6854], ["Se", "2a", 0.1146, 0, 0.4598], ["Se", "2a", 0.3567, 0, 0.0163], ["Se", "2a", 0.6402, 0, 0.985], ["Se", "2a", 0.8812, 0, 0.5307]], "relaxed_in": "r²SCAN", "starting_structure": "a calculated one from the Open Quantum Materials Database"}, "values": {"has_imaginary_modes": false, "highest_frequency_cm-1": 319, "optical_frequencies_at_gamma_cm-1": [86, 96, 101, 111, 123, 138, 144, 146, 152, 171, 178, 202, 204, 205, 211, 227, 270, 319], "frequencies_at_zone_boundary_cm-1": {"q = (1, 0, 0)": [39, 55, 74, 80, 81, 91, 108, 128, 133, 136, 153, 154, 163, 181, 194, 198, 208, 213, 226, 274, 319], "q = (1/2, 1/2, 0)": [46, 94, 97, 99, 109, 114, 127, 134, 138, 147, 150, 164, 170, 181, 186, 192, 200, 206, 232, 255, 294], "q = (0, 0, 1/2)": [47, 57, 59, 67, 80, 92, 113, 127, 137, 137, 144, 157, 171, 181, 186, 199, 206, 206, 226, 274, 313], "q = (1, 0, 1/2)": [49, 55, 59, 68, 85, 94, 107, 116, 129, 145, 147, 154, 158, 190, 196, 200, 204, 204, 226, 269, 313], "q = (1/2, 1/2, 1/2)": [76, 88, 98, 108, 114, 115, 121, 133, 137, 146, 153, 163, 169, 185, 189, 197, 201, 210, 231, 260, 297]}, "dispersion_cm-1": {"(ζ, 0, 0)": {"ζ = 0": [0, 0, 0, 86, 96, 101, 111, 123, 138, 144, 146, 152, 171, 178, 202, 204, 205, 211, 227, 270, 319], "ζ = 1/4*": [14, 16, 27, 86, 95, 100, 111, 121, 136, 144, 148, 153, 170, 179, 200, 205, 205, 211, 227, 270, 319], "ζ = 1/2*": [26, 32, 51, 85, 92, 95, 111, 121, 132, 143, 150, 156, 166, 180, 196, 203, 206, 211, 227, 272, 319], "ζ = 3/4*": [35, 47, 69, 82, 85, 91, 109, 127, 130, 140, 152, 156, 163, 181, 194, 200, 207, 212, 226, 273, 319], "ζ = 1": [39, 55, 74, 80, 81, 91, 108, 128, 133, 136, 153, 154, 163, 181, 194, 198, 208, 213, 226, 274, 319]}, "(0, ζ, 0)": {"ζ = 0": [0, 0, 0, 86, 96, 101, 111, 123, 138, 144, 146, 152, 171, 178, 202, 204, 205, 211, 227, 270, 319], "ζ = 1/4*": [44, 54, 89, 95, 109, 117, 121, 129, 130, 138, 151, 156, 167, 178, 193, 196, 200, 208, 243, 258, 303], "ζ = 1/2*": [49, 92, 97, 101, 108, 115, 124, 134, 140, 148, 150, 162, 172, 179, 188, 191, 198, 206, 232, 256, 294], "ζ = 3/4*": [61, 64, 87, 91, 103, 111, 118, 126, 136, 153, 159, 164, 164, 173, 183, 190, 204, 207, 240, 258, 304], "ζ = 1": [39, 55, 74, 80, 81, 91, 108, 128, 133, 136, 153, 154, 163, 181, 194, 198, 208, 213, 226, 274, 319]}, "(0, 0, ζ)": {"ζ = 0": [0, 0, 0, 86, 96, 101, 111, 123, 138, 144, 146, 152, 171, 178, 202, 204, 205, 211, 227, 270, 319], "ζ = 1/8*": [16, 18, 31, 85, 91, 95, 115, 124, 138, 142, 146, 152, 171, 179, 200, 204, 205, 209, 227, 270, 318], "ζ = 1/4*": [30, 34, 58, 77, 81, 94, 115, 125, 137, 140, 145, 153, 171, 181, 195, 202, 205, 207, 226, 272, 316], "ζ = 3/8*": [42, 49, 62, 74, 77, 92, 111, 126, 137, 139, 144, 156, 171, 181, 189, 199, 206, 206, 226, 273, 314], "ζ = 1/2": [47, 57, 59, 67, 80, 92, 113, 127, 137, 137, 144, 157, 171, 181, 186, 199, 206, 206, 226, 274, 313]}}, "density_of_states": {"bin_width_cm-1": 20, "percent_of_modes": [0, 1, 4, 6, 9, 11, 12, 11, 10, 12, 9, 3, 4, 2, 2, 3]}, "mean_frequency_cm-1": 156, "mean_frequency_by_element_cm-1": {"Mn": 134, "Rh": 143, "Ti": 214, "Se": 151}, "debye_temperature_of_the_mean_frequency_K": 300, "widest_gap_cm-1": 20, "branch_groups": [{"branches": 18, "range_cm-1": [0, 213], "kinetic_energy_percent": {"Se": 61, "Mn": 17, "Rh": 16}}, {"branches": 1, "range_cm-1": [226, 244], "kinetic_energy_percent": {"Ti": 63, "Se": 36}}, {"branches": 1, "range_cm-1": [252, 274], "kinetic_energy_percent": {"Ti": 61, "Se": 38}}, {"branches": 1, "range_cm-1": [294, 319], "kinetic_energy_percent": {"Ti": 66, "Se": 31}}], "zero_point_energy_meV_per_atom": 29.1, "vibrational_free_energy_meV_per_atom": {"50 K": 29, "100 K": 24, "200 K": 4, "298 K": -27, "600 K": -166, "1000 K": -409}, "vibrational_entropy_J_per_K_mol_atoms": {"50 K": 3.6, "100 K": 12.1, "200 K": 25.8, "298 K": 35.0, "600 K": 51.9, "1000 K": 64.5}, "isochoric_heat_capacity_J_per_K_mol_atoms": {"50 K": 7.7, "100 K": 16.6, "200 K": 22.2, "298 K": 23.6, "600 K": 24.6, "1000 K": 24.8}, "isochoric_specific_heat_at_298_K_J_per_g_K": 0.317, "mean_on_site_force_constant_N_per_m": {"Mn": 64, "Rh": 146, "Ti": 147, "Se": 120}, "rms_displacement_along_one_axis_at_298_K_Å": {"Mn": 0.106, "Rh": 0.09, "Ti": 0.091, "Se": 0.089}, "rms_displacement_along_one_axis_at_0_K_Å": {"Mn": 0.051, "Rh": 0.038, "Ti": 0.046, "Se": 0.041}, "rms_displacement_by_axis_at_298_K_Å": {"Mn": {"a": 0.105, "b": 0.11, "c": 0.111}, "Rh": {"a": 0.095, "b": 0.08, "c": 0.1}, "Ti": {"a": 0.093, "b": 0.094, "c": 0.084}, "Se": {"a": 0.093, "b": 0.087, "c": 0.088}}}, "ground_state": {"method": "r²SCAN", "program": "dft", "energy_above_hull_meV_per_atom": 39, "magnetic_order": "ferrimagnetic"}, "notes_on_the_results": {"notes": ["For the interpolation, each force constant is shared among its pair's periodic images, with weights that fall as the seventh power of their distance, and the shares are then adjusted to meet Born and Huang's conditions of rotational invariance and zero stress. That leaves the modes at the superlattice's own wavevectors as they were calculated.", "The zone's boundary is listed only where a wave doubles the cell. The softest mode there has 60% of its kinetic energy on Se and 30% on Rh, and moves the atoms mostly along b.", "The dispersion's lines are in the reciprocal axes of the conventional cell, and run from Γ up to the wave that doubles the primitive cell. A point with * is interpolated, which is least sure for the lowest branches, and can make a real mode imaginary, or an imaginary one real. On a superlattice under 10 Å across, a low mode with * can be off by half or more, as one was in our test of HfVGe."]}, "run_times": {"this_property": ["r²SCAN single point, 113 runs (spin-polarised): from 40 s (7 atoms, 640 k-points) to 2.3 min (14 atoms, 320 k-points) on 16 vCPUs (AMD EPYC), summing to 2.8 h.", "phonopy, phonon spectrum and thermal properties from given force constants (7 atoms): 1 s on 4 vCPUs (Intel Xeon).", "phonopy, phonon spectrum and thermal properties from given force constants (7 atoms): 2 s on 1 vCPU (Intel Xeon).", "phonopy, phonon density of states from given force constants (7 atoms): 1 s on 1 vCPU (Intel Xeon).", "phonopy, phonon dispersion from given force constants (7 atoms): 1 s on 1 vCPU (Intel Xeon).", "Together these used 45 vCPU-hours."]}}